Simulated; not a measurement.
{"formula": "Mg3CdS4", "space_group": "P-43m", "property": "elastic stiffness", "method": {"name": "r²SCAN, from the stresses under strains of about 1% with the atoms relaxed, at 0 K", "program": "dft", "known_error": "In our tests of r²SCAN on semiconductors and insulators without moments, the bulk modulus was typically 6% from the measured one (167 crystals), and the shear modulus 4%, mostly too high (57)."}, "notes": ["The constants are the independent ones, in Voigt's notation.", "The first three moduli are a polycrystal's, as Hill's means of Reuss's and Voigt's bounds, and they give the sound speeds and the Debye temperature. The hydrostatic bulk modulus is a single crystal's, in the limit of zero pressure. The minimum conductivity is Cahill's estimate of what vibrations alone would carry in the same solid fully disordered, at high temperature, and isn't the crystal's.", "An elastically stable crystal can still have unstable vibrations.", "The remaining notes are on the crystal's structure and ground state.", "The gap in r²SCAN is typically 20 to 30% too narrow, by our tests."], "structure": {"cell": {"a": 5.714}, "sites": [["Mg", "3c", 0, 0.5, 0.5], ["Cd", "1a", 0, 0, 0], ["S", "4e", 0.2567, 0.2567, 0.2567]], "relaxed_in": "r²SCAN", "starting_structure": "a calculated one, made by putting other elements into a structure from the Materials Project or the Crystallography Open Database and relaxing it with the learned potential PET-OMat"}, "values": {"bulk_modulus_GPa": 59.8, "shear_modulus_GPa": 20.0, "young_modulus_GPa": 54.0, "poisson_ratio": 0.35, "elastically_stable": true, "elastic_constants_GPa": {"C11": 74.4, "C12": 52.5, "C44": 30.0}, "density_g_per_cm3": 2.79, "hydrostatic_bulk_modulus_GPa": 59.8, "bulk_modulus_bounds_GPa": [59.8, 59.8], "shear_modulus_bounds_GPa": [17.7, 22.4], "universal_anisotropy_index": 1.3, "bulk_over_shear_modulus": 2.99, "young_moduli_along_x_y_z_GPa": [31.0, 31.0, 31.0], "linear_compressibilities_along_x_y_z_per_TPa": [5.57, 5.57, 5.57], "longitudinal_sound_speed_km_per_s": 5.57, "transverse_sound_speed_km_per_s": 2.68, "mean_sound_speed_km_per_s": 3.01, "debye_temperature_K": 314, "minimum_lattice_thermal_conductivity_W_per_m_K": 0.74}, "ground_state": {"method": "r²SCAN", "program": "dft", "energy_above_hull_meV_per_atom": 24, "magnetic_order": "none"}, "run_times": {"this_property": ["r²SCAN relaxation in a fixed cell for the elastic constants, 2 runs (8 atoms, 5×5×5 k-mesh, 4 steps): 33 to 34 s each on 4 vCPUs (Intel Xeon)."]}}